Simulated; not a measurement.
{"formula": "Y2Mg", "space_group": "Cmcm", "property": "Bader charges", "method": {"name": "r²SCAN, with Bader's analysis of the density", "program": "our DFT code", "known_error": "In our tests on over 100 crystals, our DFT code's and VASP's mean charges of an element differed by 0.01 e in the median, and by about 0.3 e at most, in perchlorates, where our DFT code's match a calculation with all the electrons."}, "notes": ["A Bader charge is not an oxidation state: in a salt it's usually smaller, and in an alloy it also counts how the atoms share the space.", "Our own script averages the atoms' charges, and gives any maximum of the density on a bond between two like atoms of a non-metal or metalloid to those atoms.", "Electrons between the atoms, as in an electride, count as an atom's unless the density has a maximum there."], "caution": "Some of these results are doubtful; see the notes after them.", "values": {"mean_charges_e": {"Y": null, "Mg": -1.04}, "mean_basin_volumes_Å3": {"Y": 26.6, "Mg": 32.5}, "electrons_outside_the_atoms_per_formula_unit": null}, "structure": {"cell": {"a": 3.767, "b": 17.163, "c": 5.47}, "sites": [["Y", "4c", 0, 0.0881, 0.25], ["Y", "4c", 0, 0.7726, 0.25], ["Mg", "4c", 0, 0.4308, 0.25]], "relaxed_in": "r²SCAN", "starting_structure": "a calculated one from the Alexandria database"}, "ground_state": {"method": "r²SCAN", "program": "our DFT code", "energy_above_hull_meV_per_atom": 8, "magnetic_order": "none"}, "notes_on_the_results": {"notes": ["The density has maxima away from the nuclei, whose 0.29 electrons per formula unit belong to no atom.", "Some are so faint that a small change of the density could remove them. Y has +0.67 e with them and about +0.52 without, so its charge is not settled.", "The basins leave out 3% of the cell, where the density is under 0.001 electrons per bohr³ or belongs to no atom.", "The remaining notes are on the crystal's structure and ground state.", "Only estimates put some other structures of this formula higher, so one may still be lower. They rest on stored DFT results in our DFT code's r²SCAN."]}, "run_times": {"this_property": ["Our DFT code, r²SCAN single point with Bader charges (6 atoms, 560 k-points): 21 s on 4 vCPUs (AMD EPYC)."]}}